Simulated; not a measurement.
{"title": "On amorphous HfF₄, B(CH₃)₃ hands one CH₃ to one Hf atom, and leaves with one of the surface's halogen atoms", "sort": "barrier of a ligand exchange", "process": "A model of a step in thermal atomic layer etching. Materials and reagents are varied systematically, so this pair needn't be a known or workable etch.", "equation": "F* + B(CH₃)₃ → CH₃* + BF(CH₃)₂", "notation": "A star marks what is bound to the surface. Each gas is the one written molecule, though some would condense or form dimers, as those of Al and Ga do strongly.", "surface": "amorphous HfF₄. The reacting atom is one of the top Hf atoms, chosen for its low coordination. It starts with 6 F as neighbours, of which 2 F are terminal. Only paths that hand the ligand to that atom were searched.", "series": [{"series": "On fluorides and fluorinated surfaces, B(CH₃)₃ hands one CH₃ to a metal atom, and leaves with one of the surface's halogen atoms", "what_changes": "the surface", "here": "amorphous HfF₄"}, {"series": "On surfaces of HfF₄, B(CH₃)₃ hands one CH₃ to a metal atom, and leaves with one of the surface's halogen atoms", "what_changes": "the face or the site", "here": "amorphous HfF₄"}, {"series": "On amorphous HfF₄, a reagent hands one CH₃ to one Hf atom, and leaves with one of the surface's halogen atoms", "what_changes": "the reagent", "here": "B(CH₃)₃"}, {"series": "On amorphous HfF₄, M(CH₃)₃ hands one CH₃ to one Hf atom, and leaves with one of the surface's halogen atoms", "what_changes": "the central atom M", "here": "B"}, {"series": "On amorphous HfF₄, BL₃ hands one L to one Hf atom, and leaves with one of the surface's halogen atoms", "what_changes": "the ligand L", "here": "CH₃"}], "method": {"slab": "The slab is the lowest of 16 melts that were quenched within about 25 ps by the learned potential PET-MAD with D3(BJ). Both its sides were relaxed in r²SCAN+rVV10 before its lowest atoms were held. For this record DFT relaxed all but the 41 held atoms of the slab's 105 (Hf₂₁F₈₄), in a periodic cell of 11.80 by 11.80 Å at 90° (1.39 nm²) that is 27.5 Å high.", "dft": "Plane-wave PAW DFT, with a cutoff of 570 eV (around which the plane waves fade out), the Γ point alone, Gaussian smearing of 0.02 eV and a dipole correction. Each gas is one molecule in a box, at the same cutoff. Structures were converged on r²SCAN+rVV10's own forces, to 0.03 eV/Å unless a doubt says otherwise, by our optimiser, in which a learned potential only chooses the next point. Each energy is then a single point with a search for lower electronic states, magnetic ones included. The values in HSE06-D3(BJ), rev-vdW-DF2, RPBE and ωB97M-V are such single points on r²SCAN+rVV10's structures, and not those methods' own minima or saddles. RPBE has no dispersion term, so can put a state that dispersion binds, as it does a large adsorbed molecule, far too high.", "search": "Paths were searched with the potential PET-MAD (PET-MAD-S 1.6, learned from r²SCAN without spin), with D3(BJ) added. From 42 choices of reacting atoms it relaxed 239 poses with the bonds half made, tried to climb from 45 of them to saddles, and drove the bonds from 20 other starts, and found 38 paths, repeats included. The choices were of these sorts: B goes to a terminal F of the same Hf atom; B goes to a bridging F of the same Hf atom; B goes to a bridging F that isn't bonded to that Hf atom; B goes to a terminal F that isn't bonded to that Hf atom. 3 of the lowest paths were then tried in DFT. The record gives one that runs downhill from the gas if there is one, and otherwise the lowest, preferring those without side reactions. Each saddle has a negative curvature in DFT, and was followed down on both sides. A lower path, or another reaction altogether, may exist. Any barrier between the gas and the path's start wasn't searched for in DFT. Where a path's products lie above its saddle, it was ranked mostly by their energy in the potential. The potential also searched for deeper bound states, from about 30 starts in which the ligand had already passed. In r²SCAN+rVV10, none had a rise to the products over 0.1 eV above the path's largest.", "zero_point_terms": "They are harmonic, from the vibrations of 20 atoms at and around the reacting bonds, with all the others held.", "warnings": "The optimiser's points go through the program's interface for dynamics, which can warn of a trajectory's energy whenever the search jumps to an unrelated structure. A real change of electronic state at a given structure shows against its single point, and is then listed as a doubt."}, "known_errors": ["This sort missed our check against the temperatures at which chlorosilanes begin to exchange Cl for F on fluoride powders, which tests only an order. Over 14 cases, the path's highest point over the free reagent in r²SCAN+rVV10 put 16 of 22 like pairs (73%) in the measured order, where the mark was 75% and chance gives 50%. No other reagent or sort of surface was tested. Si(CH₃)₄, which doesn't react, lay above SiCl₄ on 5 of the 5 fluorides that have both values, where the mark was 5 of 6. No single step's measured barrier was found.", "A search with twice the effort and another seed led DFT to a highest saddle or a product over 0.1 eV lower in 8 of 28 repeated cases (by up to 1.19 eV), and to another sort of outcome in 3. On bare oxides alone, it found a lower one in 4 of 7. A finer k-mesh changed 14 cases' energies by 0.003 eV on average (0.4% of their mean size), and by at most 0.01.", "Molecules and crystals passed our check of the changes between like cases, against measured or tabulated enthalpies, which include the vibrations that these energies lack. r²SCAN+rVV10's mean errors, with their shares of the enthalpies' mean size, were 0.17 eV (5%) for 19 sublimations of halides, 0.10 eV (9%) for 13 gaseous dimers and adducts, 0.31 eV (33%) for 9 gas reactions that each exchange two to four F for Cl (half of it from InF₃ alone) and 0.33 eV (35%) for 4 reactions that form gaseous acetylacetonates. In the first two groups its values mostly lie above the enthalpies. On r²SCAN+rVV10's structures the four shares were 4, 8, 50 and 52% in HSE06-D3(BJ); 11, 10, 39 and 46% in rev-vdW-DF2; 43, 42, 41 and 53% in RPBE; 4, 5, 35 and 24% in ωB97M-V.", "Energies are electronic ones, extrapolated to no smearing, with no zero-point, thermal or entropy terms and no spin–orbit coupling. They hold for this slab and coverage, and the slab's size wasn't varied for this case."], "doubts": ["An amorphous surface has many unlike sites, and this is one site of one small model."], "reacting_bonds": {"site_and_mechanism": "B goes to a terminal F of the same Hf atom", "bonds_to_form": ["C111–Hf101", "B106–F29"], "bonds_to_break": ["B106–C111"], "bonds_free_to_break_or_stay": ["F29–Hf101"]}, "outcome": "One saddle was found on the path. The step's largest rise is from the adsorbed complex to the products apart.", "values": [{"quantity": "barrier", "definition": "The energy of the saddle less that of the adsorbed complex. The path itself starts 0.06 eV above the latter, and no barrier between those two was calculated.", "eV": {"r²SCAN+rVV10": 0.56, "HSE06-D3(BJ)": 0.69, "rev-vdW-DF2": 0.73, "RPBE": 1.15, "ωB97M-V": 0.58}, "agreement": "The slab's 4 methods with dispersion span 0.17 eV, or 30% of r²SCAN+rVV10's value.", "zero_point_term_to_add_eV": {"r²SCAN+rVV10": 0.01}}, {"quantity": "saddle's energy from the gas", "definition": "The energy of the saddle less that of the reactants apart. It's negative where the saddle lies below the gas's level.", "eV": {"r²SCAN+rVV10": 0.12, "HSE06-D3(BJ)": 0.24, "rev-vdW-DF2": 0.36, "RPBE": 1.28, "ωB97M-V": 0.16}, "agreement": "The slab's 4 methods with dispersion agree on the sign, and span 0.24 eV, at least twice the size of r²SCAN+rVV10's value. RPBE, without dispersion, has the same sign as r²SCAN+rVV10.", "zero_point_term_to_add_eV": {"r²SCAN+rVV10": 0.06}}, {"quantity": "reverse barrier", "definition": "The energy of the saddle less that of the path's end.", "eV": {"r²SCAN+rVV10": 0.11, "HSE06-D3(BJ)": 0.12, "rev-vdW-DF2": 0.09, "RPBE": 0.07, "ωB97M-V": 0.15}, "agreement": "The slab's 4 methods with dispersion span 0.06 eV, or 55% of r²SCAN+rVV10's value.", "zero_point_term_to_add_eV": {"r²SCAN+rVV10": 0.02}}, {"quantity": "largest rise", "definition": "Each method's own largest rise from one state to a later one, between the reactants and the products, among the states that it calculated. In r²SCAN+rVV10 it's from the adsorbed complex to the products apart.", "eV": {"r²SCAN+rVV10": 1.2, "HSE06-D3(BJ)": 1.15, "rev-vdW-DF2": 1.14, "RPBE": 1.28, "ωB97M-V": 1.12}, "agreement": "The slab's 4 methods with dispersion span 0.08 eV, or 7% of r²SCAN+rVV10's value.", "zero_point_term_to_add_eV": {"r²SCAN+rVV10": -0.09}}, {"quantity": "adsorption energy", "definition": "The energy of the adsorbed complex less that of the reactants apart. It's negative where the gas binds, before it reacts. Only places near the reacting sites were searched.", "eV": {"r²SCAN+rVV10": -0.44, "HSE06-D3(BJ)": -0.45, "rev-vdW-DF2": -0.38, "RPBE": 0.13, "ωB97M-V": -0.42}, "agreement": "The slab's 4 methods with dispersion agree on the sign, and span 0.07 eV, or 16% of r²SCAN+rVV10's value. RPBE, without dispersion, has the opposite sign to r²SCAN+rVV10.", "zero_point_term_to_add_eV": {"r²SCAN+rVV10": 0.05}}, {"quantity": "reaction energy", "definition": "The energy of the products apart less that of the reactants apart. It's negative where the step releases energy. The surface after was relaxed from this path's end, and may not be in its lowest form.", "eV": {"r²SCAN+rVV10": 0.76, "HSE06-D3(BJ)": 0.7, "rev-vdW-DF2": 0.76, "RPBE": 0.85, "ωB97M-V": 0.7}, "agreement": "The slab's 4 methods with dispersion agree on the sign, and span 0.06 eV, or 8% of r²SCAN+rVV10's value. RPBE, without dispersion, has the same sign as r²SCAN+rVV10.", "zero_point_term_to_add_eV": {"r²SCAN+rVV10": -0.03}}, {"quantity": "reaction energy before anything leaves", "definition": "The energy of the path's end less that of the reactants apart.", "eV": {"r²SCAN+rVV10": 0.02, "HSE06-D3(BJ)": 0.12, "rev-vdW-DF2": 0.27, "RPBE": 1.22, "ωB97M-V": 0.01}, "agreement": "The slab's 4 methods with dispersion agree on the sign, and span 0.26 eV.", "zero_point_term_to_add_eV": {"r²SCAN+rVV10": 0.04}}, {"quantity": "desorption energy of what leaves", "definition": "The energy of the products apart less that of the path's end. It includes the surface's relaxation afterwards, and no barrier to it was searched for.", "eV": {"r²SCAN+rVV10": 0.75, "HSE06-D3(BJ)": 0.58, "rev-vdW-DF2": 0.49, "RPBE": -0.37, "ωB97M-V": 0.69}, "agreement": "The slab's 4 methods with dispersion agree on the sign, and span 0.26 eV, or 35% of r²SCAN+rVV10's value. RPBE, without dispersion, has the opposite sign to r²SCAN+rVV10.", "zero_point_term_to_add_eV": {"r²SCAN+rVV10": -0.07}}], "rate_constants": {"about": "log₁₀ of rates in s⁻¹ over one saddle at one site, by harmonic transition-state theory. Each takes its method's energies, and r²SCAN+rVV10's quantum vibrations of the atoms that the zero-point terms cover, with those under 50 cm⁻¹ raised to that. The spread is that of the methods with dispersion. It isn't the whole error, since tunnelling, other paths, anharmonic motion and the other atoms' entropy are left out. None is given where a barrier is too low for the theory, or from a molecule that the method binds by under 3kT. They haven't been checked against measurements, and aren't rates of growth or etching.", "tables": [{"of": "From the gas over the saddle. It's for a free site and an ideal gas at 1 Torr, and holds while adsorbed molecules mostly desorb again. None is given where they would mostly fill the site. The products lie above this saddle, so the whole step can be far slower.", "rates": [{"celsius": 150, "log10_per_second": {"r²SCAN+rVV10": -3.2, "HSE06-D3(BJ)": -4.6, "rev-vdW-DF2": -6.0, "RPBE": -17.0, "ωB97M-V": -3.6}, "spread_in_decades": 2.8}, {"celsius": 250, "log10_per_second": {"r²SCAN+rVV10": -2.8, "HSE06-D3(BJ)": -3.9, "rev-vdW-DF2": -5.0, "RPBE": -13.9, "ωB97M-V": -3.1}, "spread_in_decades": 2.2}, {"celsius": 350, "log10_per_second": {"r²SCAN+rVV10": -2.4, "HSE06-D3(BJ)": -3.4, "rev-vdW-DF2": -4.3, "RPBE": -11.8, "ωB97M-V": -2.7}, "spread_in_decades": 1.9}]}, {"of": "From the adsorbed complex over the saddle. The molecule can desorb instead, so this doesn't rank gases by how readily they react. The products lie above this saddle, so the whole step can be far slower.", "rates": [{"celsius": 150, "log10_per_second": {"r²SCAN+rVV10": 4.2, "HSE06-D3(BJ)": 2.7, "rev-vdW-DF2": 2.2, "RPBE": null, "ωB97M-V": 4.0}, "spread_in_decades": 2.0}, {"celsius": 250, "log10_per_second": {"r²SCAN+rVV10": 5.5, "HSE06-D3(BJ)": 4.2, "rev-vdW-DF2": 3.8, "RPBE": null, "ωB97M-V": 5.3}, "spread_in_decades": 1.7}, {"celsius": 350, "log10_per_second": {"r²SCAN+rVV10": 6.3, "HSE06-D3(BJ)": 5.3, "rev-vdW-DF2": 4.9, "RPBE": null, "ωB97M-V": 6.2}, "spread_in_decades": 1.4}]}, {"of": "Backwards from the path's end over the saddle. The molecule can desorb instead, so this doesn't rank gases by how readily they react.", "rates": [{"celsius": 150, "log10_per_second": {"r²SCAN+rVV10": 10.1, "HSE06-D3(BJ)": 9.9, "rev-vdW-DF2": 10.3, "RPBE": null, "ωB97M-V": 9.7}, "spread_in_decades": 0.6}, {"celsius": 250, "log10_per_second": {"r²SCAN+rVV10": 10.4, "HSE06-D3(BJ)": 10.2, "rev-vdW-DF2": 10.6, "RPBE": null, "ωB97M-V": 10.0}, "spread_in_decades": 0.6}, {"celsius": 350, "log10_per_second": {"r²SCAN+rVV10": 10.5, "HSE06-D3(BJ)": 10.4, "rev-vdW-DF2": 10.7, "RPBE": null, "ωB97M-V": 10.3}, "spread_in_decades": 0.4}]}]}, "notes": ["The potential also found a route to the products apart with no saddle, whose top it puts at +0.4 eV, so the gas may be able to leave without crossing this one."], "states": {"about": "All of these are r²SCAN+rVV10's, unless a key names another method. An atom's number is its place in the cell, and a bonded neighbour is any atom within about 1.3 times the sum of the covalent radii, which at a saddle can be a mere contact. Energies count from the surface before the step, with any arriving gas far away. An imaginary wavenumber is from DFT's curvature along a direction that the optimiser's model gave, so its size is a lower limit. Stiff vibrations are the harmonic ones above 1300 cm⁻¹, of the atoms around the reacting bonds alone. A slab's gap and edges are those of the whole thin slab at its k-points, surface states and underside included, so they aren't the material's own. Where a molecule has no bound empty level, its LUMO is a state of its box. The dipole is the whole cell's, and is positive where its positive end is on top.", "in_order": [{"state": "the surface before the step", "is": "a minimum", "lengths_Å": {"F29–Hf101": 1.88}, "bonded_neighbours_Å": {"F29": "Hf101 1.88", "Hf101": "F58 1.88, F29 1.88, F81 2.06, F43 2.08, F40 2.08, F64 2.14"}, "bader_charges_e": {"F29": -0.68, "Hf101": 2.89}, "gap_eV": {"r²SCAN+rVV10": 6.51, "HSE06-D3(BJ)": 8.09}, "band_edges_from_the_vacuum_eV": {"r²SCAN+rVV10": {"highest_filled": -10.42, "lowest_empty": -3.9}, "HSE06-D3(BJ)": {"highest_filled": -11.54, "lowest_empty": -3.45}}, "dipole_e_Å": 0.31}, {"state": "the arriving gas", "is": "a molecule of BC₃H₉", "lengths_Å": {"B106–C111": 1.57}, "bonded_neighbours_Å": {"B106": "C115 1.57, C107 1.57, C111 1.57", "C111": "H114 1.09, H112 1.09, H113 1.10, B106 1.57"}, "bader_charges_e": {"B106": 2.08, "C111": -0.67}, "homo_lumo_gap_eV": {"r²SCAN+rVV10": 6.66, "HSE06-D3(BJ)": 7.56}}, {"state": "the adsorbed complex", "is": "a minimum off the path, the lowest that was found with the gas whole, which may lie at another site", "energy_eV": -0.44, "lengths_Å": {"B106–C111": 1.56, "H118–Hf102": 2.35, "C115–Hf102": 3.09}, "bonded_neighbours_Å": {"Hf102": "F36 1.89, F68 2.02, F54 2.07, F30 2.07, F34 2.11, F71 2.21, F74 2.22", "B106": "C107 1.56, C111 1.56, C115 1.59", "C111": "H113 1.09, H114 1.09, H112 1.10, B106 1.56", "C115": "H116 1.09, H117 1.09, H118 1.10, B106 1.59", "H118": "C115 1.10"}, "bader_charges_e": {"Hf102": 2.89, "B106": 2.08, "C111": -0.68, "C115": -0.61, "H118": -0.11, "sum over the atoms from the gas": 0.07}, "gap_eV": {"r²SCAN+rVV10": 4.01, "HSE06-D3(BJ)": 5.17}, "dipole_e_Å": 0.47, "other_bonds_since_the_reactants": "F31–Hf95 parted"}, {"state": "the path's start", "is": "a minimum", "energy_eV": -0.38, "lengths_Å": {"C111–Hf101": 2.64, "B106–F29": 2.5, "B106–C111": 1.6, "F29–Hf101": 1.9}}, {"state": "the saddle", "is": "a saddle", "energy_eV": 0.12, "lengths_Å": {"C111–Hf101": 2.23, "B106–F29": 1.45, "B106–C111": 2.42, "F29–Hf101": 2.17}, "angles_deg": {"B106–C111–Hf101": 76, "F29–Hf101–C111": 81, "C111–B106–F29": 92, "Hf101–F29–B106": 103}, "imaginary_wavenumber_per_cm": 118, "bonded_neighbours_Å": {"F29": "B106 1.45, Hf101 2.17", "Hf101": "F58 1.90, F64 2.06, F43 2.10, F81 2.11, F29 2.17, F40 2.21, C111 2.23", "B106": "F29 1.45, C107 1.55, C115 1.56", "C111": "H113 1.09, H112 1.09, H114 1.12, Hf101 2.23"}, "bader_charges_e": {"F29": -0.84, "Hf101": 2.77, "B106": 2.14, "C111": -0.52}, "gap_eV": {"r²SCAN+rVV10": 4.37, "HSE06-D3(BJ)": 5.45}, "dipole_e_Å": 0.92}, {"state": "the path's end", "is": "a minimum", "energy_eV": 0.02, "lengths_Å": {"C111–Hf101": 2.19, "B106–F29": 1.41, "B106–C111": 3.15, "F29–Hf101": 2.26}, "bonded_neighbours_Å": {"F29": "B106 1.41, Hf101 2.26", "Hf101": "F58 1.90, F64 2.06, F81 2.11, F43 2.11, F40 2.25, F29 2.26, C111 2.19", "B106": "F29 1.41, C107 1.54, C115 1.54", "C111": "H113 1.09, H112 1.09, H114 1.10, Hf101 2.19"}, "bader_charges_e": {"F29": -0.85, "Hf101": 2.75, "B106": 2.2, "C111": -0.51}, "gap_eV": {"r²SCAN+rVV10": 3.92, "HSE06-D3(BJ)": 5.04}, "dipole_e_Å": 0.91}, {"state": "the surface after the step", "is": "a minimum", "lengths_Å": {"C111–Hf101": 2.18}, "stiff_vibrations_per_cm": [1406, 1411, 2998, 3063, 3085], "bonded_neighbours_Å": {"Hf101": "F58 1.88, F81 2.06, F43 2.08, F40 2.08, F64 2.23, C111 2.18", "C111": "H113 1.09, H114 1.10, H112 1.10, Hf101 2.18"}, "bader_charges_e": {"Hf101": 2.76, "C111": -0.56}, "gap_eV": {"r²SCAN+rVV10": 4.0, "HSE06-D3(BJ)": 5.15}, "band_edges_from_the_vacuum_eV": {"r²SCAN+rVV10": {"highest_filled": -7.75, "lowest_empty": -3.75}, "HSE06-D3(BJ)": {"highest_filled": -8.44, "lowest_empty": -3.29}}, "dipole_e_Å": 0.45}, {"state": "the leaving gas", "is": "a molecule of BC₂H₆F", "lengths_Å": {"B106–F29": 1.34}, "bonded_neighbours_Å": {"F29": "B106 1.34", "B106": "F29 1.34, C107 1.56, C115 1.56"}, "bader_charges_e": {"F29": -0.85, "B106": 2.21}, "homo_lumo_gap_eV": {"r²SCAN+rVV10": 6.98, "HSE06-D3(BJ)": 7.8}}]}, "structures": {"about": "Positions in Å of the reacting groups and the atoms that hold them, with the vacuum along +z. The minima and saddles are r²SCAN+rVV10's. The slab is periodic in its plane, so two bonded atoms may be printed a cell apart.", "the path's start": "F29 10.96 6.08 16.67; F40 10.17 8.51 15.59; F43 10.95 7.13 13.75; F58 8.46 4.96 15.32; F64 8.49 7.22 13.78; F81 10.70 4.80 14.22; Hf101 9.74 6.37 15.25; B106 9.07 6.53 18.23; C107 9.93 7.45 19.15; H108 10.65 6.90 19.76; H109 10.45 8.24 18.61; H110 9.25 7.97 19.85; C111 8.15 7.29 17.15; H112 7.26 7.30 17.79; H113 8.36 8.34 16.95; H114 7.66 6.81 16.28; C115 8.83 5.03 18.54; H116 8.26 4.46 17.80; H117 9.76 4.51 18.75; H118 8.26 4.98 19.48", "the saddle": "F29 11.75 6.20 16.03; F40 10.14 8.51 15.56; F43 10.92 7.16 13.67; F58 8.43 4.99 15.31; F64 8.46 7.21 13.85; F81 10.69 4.76 14.22; Hf101 9.74 6.36 15.22; B106 11.53 5.79 17.40; C107 12.17 6.75 18.43; H108 13.22 6.47 18.53; H109 12.14 7.80 18.13; H110 11.72 6.65 19.43; C111 9.27 6.68 17.38; H112 8.93 5.85 18.01; H113 9.67 7.48 17.99; H114 8.32 7.10 16.96; C115 11.22 4.27 17.54; H116 10.56 3.85 16.77; H117 12.17 3.74 17.45; H118 10.80 4.02 18.52", "the path's end": "F29 11.81 6.21 16.00; F40 10.14 8.50 15.55; F43 10.93 7.14 13.67; F58 8.36 4.97 15.13; F64 8.46 7.27 13.84; F81 10.73 4.73 14.26; Hf101 9.70 6.32 15.18; B106 12.33 5.68 17.19; C107 13.15 6.68 18.03; H108 14.18 6.66 17.65; H109 12.80 7.71 17.92; H110 13.21 6.41 19.08; C111 9.29 6.50 17.33; H112 9.20 5.53 17.82; H113 9.94 7.15 17.92; H114 8.29 6.95 17.36; C115 12.05 4.19 17.45; H116 11.43 3.70 16.69; H117 13.00 3.65 17.51; H118 11.58 4.05 18.43"}, "run_times": ["search for a molecule's low forms with the learned potential OrbMol-v2, 2 runs (10 to 13 atoms): 18 to 21 s each on 8 vCPUs (AMD EPYC).", "search for the step's paths with the learned potential PET-MAD and D3(BJ) (118 atoms): 5,898 s on 16 vCPUs (AMD EPYC).", "r²SCAN+rVV10 relaxation, with the learned potential PET-MAD choosing the steps, 11 runs (105 to 118 atoms): 44 to 343 s each on 16 vCPUs (AMD EPYC, AMD EPYC 9755, Intel Xeon, Intel Xeon 6975P-C).", "r²SCAN+rVV10 single point, with a search for lower electronic states, 14 runs (105 to 118 atoms): 84 to 486 s each on 16 vCPUs (AMD EPYC, AMD EPYC 9755, Intel Xeon, Intel Xeon 6975P-C).", "r²SCAN+rVV10 relaxation of a molecule in the DFT code, with the learned potential PET-MAD choosing the steps, 3 runs (10 to 13 atoms): 37 to 85 s each on 8 vCPUs (AMD EPYC, Intel Xeon).", "r²SCAN+rVV10 single point of a molecule in the DFT code, with a search for lower electronic states, 5 runs (10 to 13 atoms): 39 to 61 s each on 8 vCPUs (AMD EPYC, AMD EPYC 9755, Intel Xeon).", "r²SCAN+rVV10 search for saddles and their ends in the DFT code, with the learned potential PET-MAD choosing the steps (118 atoms): 4,145 s on 16 vCPUs (Intel Xeon).", "rev-vdW-DF2 single point of a molecule in the DFT code, with a search for lower electronic states, 4 runs (10 to 13 atoms): 19 to 44 s each on 8 vCPUs (AMD EPYC, AMD EPYC 9755).", "RPBE single point of a molecule in the DFT code, with a search for lower electronic states, 4 runs (10 to 13 atoms): 9 to 26 s each on 8 vCPUs (AMD EPYC, AMD EPYC 9755).", "HSE06-D3(BJ) single point of a molecule in the DFT code, with a search for lower electronic states, 4 runs (10 to 13 atoms): 22 to 54 s each on 8 vCPUs (AMD EPYC, AMD EPYC 9755).", "ωB97M-V single point of a molecule in the DFT code, with a search for lower electronic states, 2 runs (10 to 13 atoms): 58 to 76 s each on 8 vCPUs (AMD EPYC, AMD EPYC 9755).", "rev-vdW-DF2 single point, with a search for lower electronic states, 3 runs (105 to 108 atoms): 50 to 124 s each on 16 vCPUs (AMD EPYC, Intel Xeon).", "RPBE single point, with a search for lower electronic states, 3 runs (105 to 108 atoms): 32 to 109 s each on 16 vCPUs (AMD EPYC, Intel Xeon).", "HSE06-D3(BJ) single point, with a search for lower electronic states, 2 runs (105 atoms): 20 to 21 s each on one H200.", "ωB97M-V single point, with a search for lower electronic states, 2 runs (105 atoms): 39 to 47 s each on one H200.", "rev-vdW-DF2 single points on 4 structures in the DFT code, with a search for lower electronic states (118 atoms): 300 s on 16 vCPUs (AMD EPYC).", "RPBE single points on 4 structures in the DFT code, with a search for lower electronic states (118 atoms): 317 s on 16 vCPUs (AMD EPYC 9755).", "HSE06-D3(BJ) single points on 4 structures in the DFT code, with a search for lower electronic states (118 atoms): 95 s on one H100.", "ωB97M-V single points on 4 structures in the DFT code, with a search for lower electronic states (118 atoms): 207 s on one H100.", "r²SCAN+rVV10 force constants by finite differences in the DFT code, 5 runs (105 to 118 atoms): 620 to 2,088 s each on 16 vCPUs (AMD EPYC, AMD EPYC 9755, Intel Xeon).", "r²SCAN+rVV10 force constants by finite differences in the DFT code, 2 runs (10 to 13 atoms): 238 to 304 s each on 8 vCPUs (AMD EPYC, AMD EPYC 9755).", "search for bound states with the learned potential PET-MAD and D3(BJ) (118 atoms): 566 s on 16 vCPUs (AMD EPYC).", "search for low forms with the learned potential PET-MAD and D3(BJ) (108 atoms): 823 s on 16 vCPUs (AMD EPYC).", "HSE06-D3(BJ) single point, with a search for lower electronic states (108 atoms): 1,756 s on 16 vCPUs (Intel Xeon).", "ωB97M-V single point, with a search for lower electronic states (108 atoms): 4,780 s on 16 vCPUs (AMD EPYC 9755).", "r²SCAN+rVV10 relaxation of a molecule in the DFT code, with the learned potential OrbMol-v2 choosing the steps, 2 runs (10 to 13 atoms): 19 to 30 s each on 16 vCPUs (AMD EPYC).", "a run of the DFT code that needed more memory, 2 runs (10 to 13 atoms): 47 to 98 s each on 8 vCPUs (AMD EPYC).", "ωB97M-V single point of a molecule in the DFT code, with a search for lower electronic states, 2 runs (10 to 13 atoms): 16 to 26 s each on one H200."]}